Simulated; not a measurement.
{"formula": "Mg3In3Sn2", "space_group": "Pmmm", "property": "electric field gradients and quadrupole couplings", "method": {"name": "r²SCAN", "program": "dft", "known_error": "In our tests on 74 crystals, 83 quadrupole couplings of various elements lay typically 10% from the measured ones, and within 25% four times in five, though small ones can be far off."}, "notes": ["The gradients are for atoms at rest. Vzz is the tensor's principal value of largest size. A coupling is the size of eQVzz/h, for the isotope's tabulated quadrupole moment Q (Stone, IAEA, INDC(NDS)-0833, 2021). A site's number counts its element's sites in the structure's order.", "Spin–orbit coupling is left out, which can move the gradients at and beside In and Sn. In our tests it moved some heavy elements' by next to nothing, and Bi's in Bi₂Se₃ by over half.", "The remaining notes are on the crystal's structure and ground state.", "r²SCAN puts grey tin, the reference for Sn, about 0.1 eV per atom too far below white tin, the metal (against the real difference in Mehl et al., arXiv:2010.07168). So a metal's formation energy can be about 0.1 eV too high for each Sn atom, as our fit to measured intermetallics also finds, with a wide scatter. That changes its energy above the hull only where elemental Sn is a competing phase."], "caution": "Some of these results are doubtful; see the notes after them.", "structure": {"cell": {"a": 4.632, "b": 4.639, "c": 8.921}, "sites": [["Mg", "1a", 0, 0, 0], ["Mg", "1c", 0, 0, 0.5], ["Mg", "1f", 0.5, 0.5, 0], ["In", "1h", 0.5, 0.5, 0.5], ["In", "2r", 0, 0.5, 0.2413], ["Sn", "2s", 0.5, 0, 0.2389]], "relaxed_in": "r²SCAN", "starting_structure": "a calculated one from the Alexandria database"}, "values": {"sites": {"Mg1": {"Vzz_1e21_V_per_m2": 0.14, "asymmetry": 0.87, "isotope": "25Mg", "quadrupole_coupling_size_MHz": 0.681, "highest_NQR_line_MHz": 0.184}, "Mg2": {"Vzz_1e21_V_per_m2": -0.14, "asymmetry": 0.38, "isotope": "25Mg", "quadrupole_coupling_size_MHz": 0.669, "highest_NQR_line_MHz": 0.195}, "Mg3": {"Vzz_1e21_V_per_m2": -0.09, "asymmetry": 0.51, "isotope": "25Mg", "quadrupole_coupling_size_MHz": 0.418, "highest_NQR_line_MHz": 0.12}, "In1": {"Vzz_1e21_V_per_m2": 3.24, "asymmetry": 0.83, "Vzz_axis": "along c", "isotope": "115In", "quadrupole_coupling_size_MHz": 60.4, "highest_NQR_line_MHz": 9.48}, "In2": {"Vzz_1e21_V_per_m2": -3.31, "asymmetry": 0.52, "Vzz_axis": "along c", "isotope": "115In", "quadrupole_coupling_size_MHz": 61.7, "highest_NQR_line_MHz": 10.1}, "Sn": {"Vzz_1e21_V_per_m2": -5.81, "asymmetry": 0.59}}}, "ground_state": {"method": "r²SCAN", "program": "dft", "energy_above_hull_meV_per_atom": 83, "magnetic_order": "none"}, "notes_on_the_results": {"notes": ["By Löwdin's projections, In1's p orbital along the axis of Vzz holds 0.57 electrons, and the two across it 0.72 each on average; In2's p orbital along the axis of Vzz holds 0.93 electrons, and the two across it 0.74 each on average. These counts move charge from anions to cations, so they compare only between sites with like neighbours, and to about 0.03 electron. In our tests an imbalance of under 0.2 electron followed the gradient poorly.", "At Mg1, Mg2, Mg3 and Sn, a coarser mesh of k-points may change the gradient by up to a quarter, or by 0.04 × 10²¹ V/m² where it is small.", "Where the asymmetry is near 1, Vzz's sign and axis say little."]}, "run_times": {"this_property": ["r²SCAN single point with electric field gradients, 2 runs (8 atoms): 16 s (968 k-points) and 23 s (2,028 k-points) on 16 vCPUs (Intel Xeon).", "r²SCAN single point (8 atoms, 448 k-points): 41 s on 4 vCPUs (Intel Xeon).", "Together these used 13 vCPU-minutes."]}}